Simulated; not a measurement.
{"material": "ZrO2 with Sc on 6.25% of the cation sites and Nb on 6.25% of the cation sites, stress-free", "wanted": "its permittivity, stiffness and piezoelectric constants", "series": ["Fluorite oxides with 2 Sc on cation sites and 2 Nb on cation sites, in a cell of 32 formula units, stress-free: the host changes", "ZrO2 with 2 X on cation sites and 2 Nb on cation sites, in a cell of 32 formula units, stress-free: the element X changes", "ZrO2 with n Sc on cation sites and n Nb on cation sites, in a cell of 32 formula units, stress-free: the number n changes", "ZrO2 with 2 Sc on cation sites and 2 X on cation sites, in a cell of 32 formula units, stress-free: the element X changes"], "method": "Plane-wave PAW DFT in our DFT code, at 0 K, in a neutral periodic cell of 32 formula units, Zr28Sc2Nb2O64, with a smooth cutoff centred at 570 eV (510 in HSE06). Structures were searched with the learned potential PET-MAD, and relaxed on the forces of r²SCAN+rVV10. The cations are in one fixed quasi-random arrangement. The search for the tetragonal phase leans against forms in which Hf and Zr lose their eighth bond, so such a form can lie lower. The cell's edges are relaxed and its angles held, but for the monoclinic one. Values in r²SCAN, PBEsol, LDA and HSE06 are each relaxed again in that functional, on its own lattice. Gaps are between the last filled and the first empty level on four k-points that include Γ, after a search for lower electronic states. Optical permittivities and Born charges are by perturbation theory, on k-points that our DFT code refines. The ions' harmonic response, the stiffness and the Berry phases are by finite differences on the k-point (¼, ¼, ¼), and in HSE06 on those four points.", "definitions": "Permittivities are relative and at fixed strain, stiffnesses are at fixed field, and piezoelectric constants are the proper ones. All are those of one domain, with no part from moving walls, hopping defects or a change of phase. Axes 1, 2 and 3 are x, y and z, which lie along or near each cell's a, b and c. In the polar phase a is the long axis, and c points along the polarisation as counted from the fluorite structure. The tetragonal phase has a cell like the fluorite's, and its fourfold axis is that of its largest shift, which is usually a. d33f is along c, with the plane across it clamped. A mean is a third of the trace. The effective polar frequency is that at which one vibration with all the Born charges' strength would give the ions' part of the permittivity. The shifts are means along axis 3, for a field or a strain along it, and linearity is tested only there. Coordinations are Hoppe's effective ones.", "known_errors": ["Mean errors of r²SCAN+rVV10 against measurements at room temperature, with marks that were set beforehand: monoclinic and polar fluorites' static permittivity, 17% on 4 values (mark 25%); bulk yttria-stabilised zirconia's static permittivity, 21% on 4 values (mark 20%) and 44% on 1 change with doping, which misses; doped tetragonal and cubic films' static permittivity, 41% on 6 values (mark 25%), which misses; yttria-stabilised zirconia's optical permittivity, 9% on 1 value (mark 10%).", "For HfO2 and its alloys alone, the sizes were off by these amounts: static permittivity −31 to +145% (8 values).", "For ZrO2 and its alloys alone, the sizes were off by these amounts: static permittivity −11 to +27% (6 values); optical permittivity +9% (1 value).", "Laboratories differ by up to about half on these permittivities. Stiffnesses, piezoelectric constants, strained films and uncompensated vacancies weren't checked against measurements.", "Against denser k-meshes, in one or two doped cells, the semilocal permittivities, stiffnesses and e33 moved by 0.2% at most, and the shears' e by under 2%, but the one k-point splits tetragonal HfO2's two equal principal values by up to 6%.", "In 16 polar cells VASP, along our DFT code's patterns of shifts, differed on average by 2.9% in the ions' part of ε33, 3.7% in e33 and 0.6% in C33.", "In 3 doped hafnias, the standard deviation between two or three quasi-random arrangements was 0 to 2% in the monoclinic phase's mean static permittivity, 1 to 5% in the polar one's, 18 to 39% in the tetragonal one's and 7 to 43% in e33.", "In 5 doped zirconias, the standard deviation between two or three quasi-random arrangements was 0 to 1% in the monoclinic phase's mean static permittivity, 1 to 10% in the polar one's, 2 to 7% in the tetragonal one's and 3 to 32% in e33."], "phases": {"polar orthorhombic (Pca2₁)": {"mean_static_permittivity": {"r²SCAN+rVV10": 25.8, "r²SCAN": 26.7, "PBEsol": 27.1, "LDA": 25.2, "HSE06": 25.6}, "static_permittivity_11_22_33": {"r²SCAN+rVV10": [22.0, 27.7, 27.6], "r²SCAN": [22.4, 28.9, 28.7], "PBEsol": [23.3, 29.8, 28.3], "LDA": [21.9, 27.5, 26.2], "HSE06": [21.4, 27.7, 27.6]}, "mean_optical_permittivity": {"r²SCAN+rVV10": 5.14, "r²SCAN": 5.11, "PBEsol": 5.61, "LDA": 5.59, "HSE06": 4.74}, "e33_C_per_m2": {"r²SCAN+rVV10": -1.66, "r²SCAN": -1.52, "PBEsol": -1.56, "LDA": -1.75, "HSE06": -1.47}, "e31_C_per_m2": {"r²SCAN+rVV10": -1.92, "r²SCAN": -2.27, "PBEsol": -1.8, "LDA": -1.36, "HSE06": -2.39}, "e32_C_per_m2": {"r²SCAN+rVV10": -1.97, "r²SCAN": -1.99, "PBEsol": -1.85, "LDA": -1.74, "HSE06": -1.91}, "e15_C_per_m2": {"r²SCAN+rVV10": -0.3, "r²SCAN": -0.36, "PBEsol": -0.3, "LDA": -0.22, "HSE06": -0.39}, "e24_C_per_m2": {"r²SCAN+rVV10": 0.76, "r²SCAN": 0.76, "PBEsol": 0.8, "LDA": 0.79, "HSE06": 0.67}, "d33_pm_per_V": {"r²SCAN+rVV10": -2.5, "r²SCAN": -1.8, "PBEsol": -2.4, "LDA": -3.3, "HSE06": -1.6}, "d31_pm_per_V": {"r²SCAN+rVV10": -3.4, "r²SCAN": -5.1, "PBEsol": -3.2, "LDA": -1.2, "HSE06": -5.9}, "d32_pm_per_V": {"r²SCAN+rVV10": -3.1, "r²SCAN": -3.0, "PBEsol": -3.0, "LDA": -2.8, "HSE06": -2.5}, "d15_pm_per_V": {"r²SCAN+rVV10": -3.4, "r²SCAN": -4.5, "PBEsol": -3.7, "LDA": -2.4, "HSE06": -5.0}, "d24_pm_per_V": {"r²SCAN+rVV10": 8.8, "r²SCAN": 9.1, "PBEsol": 10.0, "LDA": 9.3, "HSE06": 7.6}, "d33f_pm_per_V": {"r²SCAN+rVV10": -4.48, "r²SCAN": -4.06, "PBEsol": -4.33, "LDA": -4.73, "HSE06": -3.76}, "C11_C22_C33_GPa": {"r²SCAN+rVV10": [363, 382, 371], "r²SCAN": [335, 380, 375], "PBEsol": [353, 370, 360], "LDA": [395, 389, 371], "HSE06": [328, 396, 390]}, "C23_C13_C12_GPa": {"r²SCAN+rVV10": [123, 104, 139], "r²SCAN": [123, 94, 126], "PBEsol": [123, 106, 139], "LDA": [131, 124, 161], "HSE06": [126, 89, 123]}, "C44_C55_C66_GPa": {"r²SCAN+rVV10": [86, 87, 124], "r²SCAN": [84, 80, 118], "PBEsol": [80, 82, 118], "LDA": [85, 92, 129], "HSE06": [87, 78, 118]}, "Hill_bulk_and_shear_moduli_GPa": {"r²SCAN+rVV10": [205, 108], "r²SCAN": [197, 104], "PBEsol": [202, 102], "LDA": [220, 109], "HSE06": [198, 106]}, "gap_eV": {"r²SCAN+rVV10": 3.6, "r²SCAN": 3.61, "PBEsol": 3.18, "LDA": 3.19, "HSE06": 4.81}, "lattice_constants_A": {"r²SCAN+rVV10": [5.26, 5.044, 5.071], "r²SCAN": [5.277, 5.055, 5.085], "PBEsol": [5.246, 5.034, 5.059], "LDA": [5.201, 4.999, 5.018], "HSE06": [5.26, 5.04, 5.071]}, "what_explains_them_in_r²SCAN+rVV10": {"volume_per_cation_site_A3": 33.63, "density_g_per_cm3": 5.946, "by_element": {"Sc": {"coordination": 6.6, "bond_A": 2.156, "bader_charge_e": 2.14, "mean_born_charge_e": 4.07, "shift_against_O_pm_per_MV_per_cm": 0.93, "shift_against_O_pm_per_percent_of_strain": -1.28}, "Zr": {"coordination": 6.7, "bond_A": 2.144, "bader_charge_e": 2.69, "mean_born_charge_e": 5.39, "shift_against_O_pm_per_MV_per_cm": 0.91, "shift_against_O_pm_per_percent_of_strain": -1.21}, "Nb": {"coordination": 6.5, "bond_A": 2.043, "bader_charge_e": 2.88, "mean_born_charge_e": 6.25, "shift_against_O_pm_per_MV_per_cm": 0.83, "shift_against_O_pm_per_percent_of_strain": -0.93}, "O": {"coordination": 3.4, "bond_A": 2.135, "bader_charge_e": -1.33, "mean_born_charge_e": -2.68}}, "largest_shear_stress_that_the_held_shape_leaves_GPa": 0.2, "anions'_mean_polar_shift_A": 0.287, "effective_polar_frequency_per_cm": 305, "ions'_part_of_the_permittivity_33": {"linear": 22.6, "between fields of ±1 MV/cm": 22.6}, "with_the_ions_clamped": {"e33_C_per_m2": 0.66, "C33_GPa": 424}, "ions'_part_of_e33_C_per_m2": {"linear": -2.33, "between strains of ±0.5%": -2.33}}}, "tetragonal (P4₂/nmc)": {"mean_static_permittivity": {"r²SCAN+rVV10": 52.2, "r²SCAN": 59.7, "PBEsol": 56.5, "LDA": 44.0, "HSE06": 56.4}, "static_permittivity's_principal_values": {"r²SCAN+rVV10": [18.7, 68.5, 69.5], "r²SCAN": [18.5, 79.1, 81.4], "PBEsol": [20.0, 73.6, 75.9], "LDA": [20.7, 53.2, 58.0], "HSE06": [18.9, 72.9, 77.5]}, "mean_optical_permittivity": {"r²SCAN+rVV10": 5.15, "r²SCAN": 5.11, "PBEsol": 5.63, "LDA": 5.65, "HSE06": 4.76}, "Hill_bulk_and_shear_moduli_GPa": {"r²SCAN+rVV10": [189, 66]}, "gap_eV": {"r²SCAN+rVV10": 3.78, "r²SCAN": 3.8, "PBEsol": 3.35, "LDA": 3.29, "HSE06": 5.02}, "lattice_constants_A": {"r²SCAN+rVV10": [5.2, 5.075, 5.07], "r²SCAN": [5.226, 5.086, 5.082], "PBEsol": [5.178, 5.063, 5.058], "LDA": [5.108, 5.026, 5.019], "HSE06": [5.205, 5.07, 5.065]}, "share_of_Hf_and_Zr_with_eight_bonds_of_those_that_vacancies_allow": {"r²SCAN+rVV10": 1.0, "r²SCAN": 1.0, "PBEsol": 1.0, "LDA": 1.0, "HSE06": 1.0}, "what_explains_them_in_r²SCAN+rVV10": {"volume_per_cation_site_A3": 33.45, "density_g_per_cm3": 5.978, "by_element": {"Sc": {"coordination": 6.5, "bond_A": 2.171, "bader_charge_e": 2.14, "mean_born_charge_e": 4.1, "shift_against_O_pm_per_MV_per_cm": 2.95}, "Zr": {"coordination": 6.6, "bond_A": 2.151, "bader_charge_e": 2.7, "mean_born_charge_e": 5.46, "shift_against_O_pm_per_MV_per_cm": 2.46}, "Nb": {"coordination": 4.5, "bond_A": 1.943, "bader_charge_e": 2.85, "mean_born_charge_e": 6.2, "shift_against_O_pm_per_MV_per_cm": 3.6}, "O": {"coordination": 3.2, "bond_A": 2.136, "bader_charge_e": -1.34, "mean_born_charge_e": -2.71}}, "anions'_mean_tetragonal_shift_along_a_b_c_A": [0.27, 0.05, 0.0], "effective_polar_frequency_per_cm": 203, "ions'_part_of_the_permittivity_33": {"linear": 64.1, "between fields of ±1 MV/cm": 64.1}}}, "monoclinic (P2₁/c)": {"mean_static_permittivity": {"r²SCAN+rVV10": 20.6, "r²SCAN": 20.9, "PBEsol": 21.4, "LDA": 20.2, "HSE06": 20.1}, "static_permittivity's_principal_values": {"r²SCAN+rVV10": [16.5, 21.8, 23.4], "r²SCAN": [16.9, 22.1, 23.7], "PBEsol": [17.3, 22.5, 24.5], "LDA": [16.3, 21.2, 23.1], "HSE06": [16.6, 21.0, 22.7]}, "mean_optical_permittivity": {"r²SCAN+rVV10": 4.97, "r²SCAN": 4.93, "PBEsol": 5.4, "LDA": 5.4, "HSE06": 4.57}, "Hill_bulk_and_shear_moduli_GPa": {"r²SCAN+rVV10": [168, 92]}, "gap_eV": {"r²SCAN+rVV10": 3.55, "r²SCAN": 3.51, "PBEsol": 3.08, "LDA": 3.12, "HSE06": 4.66}, "lattice_constants_A": {"r²SCAN+rVV10": [5.276, 5.111, 5.216], "r²SCAN": [5.317, 5.136, 5.209], "PBEsol": [5.282, 5.111, 5.195], "LDA": [5.225, 5.068, 5.166], "HSE06": [5.311, 5.133, 5.181]}, "what_explains_them_in_r²SCAN+rVV10": {"angles_deg": [90.0, 90.0, 99.2], "volume_per_cation_site_A3": 34.72, "density_g_per_cm3": 5.76, "by_element": {"Sc": {"coordination": 6.5, "bond_A": 2.15, "bader_charge_e": 2.13, "mean_born_charge_e": 4.03, "shift_against_O_pm_per_MV_per_cm": 0.63}, "Zr": {"coordination": 6.7, "bond_A": 2.14, "bader_charge_e": 2.68, "mean_born_charge_e": 5.32, "shift_against_O_pm_per_MV_per_cm": 0.57}, "Nb": {"coordination": 6.5, "bond_A": 2.045, "bader_charge_e": 2.88, "mean_born_charge_e": 6.3, "shift_against_O_pm_per_MV_per_cm": 0.7}, "O": {"coordination": 3.4, "bond_A": 2.134, "bader_charge_e": -1.33, "mean_born_charge_e": -2.65}}, "largest_shear_stress_that_the_held_shape_leaves_GPa": 0.3, "effective_polar_frequency_per_cm": 346, "ions'_part_of_the_permittivity_33": {"linear": 16.7, "between fields of ±1 MV/cm": 16.7}}}}, "changes": {"from": "ZrO2, stress-free", "the polar phase's mean static permittivity": {"r²SCAN+rVV10": 0.8, "r²SCAN": 0.9, "PBEsol": 0.7, "LDA": 0.7, "HSE06": 0.8, "methods_agree_on_the_sign": "yes"}, "the polar phase's e33, in C/m²": {"r²SCAN+rVV10": 0.0, "r²SCAN": -0.04, "PBEsol": 0.0, "LDA": 0.03, "HSE06": -0.06, "methods_agree_on_the_sign": "no"}, "the polar phase's d33 with its plane clamped, in pm/V": {"r²SCAN+rVV10": -0.05, "r²SCAN": -0.16, "PBEsol": -0.04, "LDA": 0.03, "HSE06": -0.2, "methods_agree_on_the_sign": "too close to tell"}, "the tetragonal phase's mean static permittivity": {"r²SCAN+rVV10": 3.5, "r²SCAN": 2.9, "PBEsol": 5.0, "LDA": 3.8, "HSE06": 4.1, "methods_agree_on_the_sign": "yes"}, "the monoclinic phase's mean static permittivity": {"r²SCAN+rVV10": 0.8, "r²SCAN": 0.8, "PBEsol": 0.8, "LDA": 0.7, "HSE06": 0.9, "methods_agree_on_the_sign": "yes"}}, "r²SCAN+rVV10_structure_of_the_polar_phase": {"cell_A": [[10.52, 0.0, 0.0], [0.0, 10.088, 0.0], [0.0, 0.0, 10.141]], "fractional_positions": {"Sc": "0.9836 0.9911 0.9980; 0.4808 0.4957 0.4978", "Zr": "0.9835 0.9909 0.5010; 0.0161 0.7601 0.7514; 0.0139 0.7609 0.2497; 0.9856 0.4914 0.9988; 0.9861 0.4918 0.5004; 0.0155 0.2556 0.7484; 0.0172 0.2567 0.2474; 0.7666 0.9905 0.7531; 0.7669 0.9917 0.2488; 0.7373 0.7606 0.0036; 0.7325 0.7575 0.5015; 0.7660 0.4926 0.2496; 0.7336 0.2554 0.0031; 0.7357 0.2597 0.4999; 0.4859 0.9913 0.9982; 0.4860 0.9926 0.5025; 0.5133 0.7554 0.7454; 0.5148 0.7591 0.2506; 0.4848 0.4915 0.0018; 0.5147 0.2608 0.7496; 0.2646 0.9901 0.7512; 0.2621 0.9913 0.2458; 0.2336 0.7588 0.9994; 0.2348 0.7580 0.4986; 0.2670 0.4899 0.7492; 0.2668 0.4920 0.2514; 0.2320 0.2551 0.9999; 0.2369 0.2597 0.5007", "Nb": "0.7659 0.4899 0.7508; 0.5159 0.2621 0.2552", "O": "0.8661 0.8512 0.8736; 0.8825 0.8554 0.6250; 0.8655 0.8568 0.3756; 0.8803 0.8538 0.1261; 0.9309 0.5839 0.8123; 0.8133 0.5867 0.5773; 0.9325 0.5914 0.3215; 0.8159 0.5881 0.0684; 0.8584 0.3599 0.8702; 0.8845 0.3574 0.6254; 0.8649 0.3578 0.3742; 0.8850 0.3557 0.1222; 0.9315 0.0909 0.8175; 0.8150 0.0912 0.5704; 0.9310 0.0927 0.3225; 0.8152 0.0903 0.0709; 0.6168 0.8850 0.8735; 0.6333 0.8969 0.6244; 0.6159 0.8970 0.3740; 0.6331 0.8961 0.1236; 0.6885 0.6471 0.8137; 0.5661 0.6631 0.5674; 0.6839 0.6603 0.3195; 0.5684 0.6595 0.0690; 0.6189 0.3977 0.8737; 0.6435 0.3958 0.6302; 0.6108 0.3900 0.3735; 0.6321 0.3916 0.1280; 0.6789 0.1557 0.8269; 0.5668 0.1634 0.5689; 0.6798 0.1655 0.3138; 0.5619 0.1630 0.0781; 0.3663 0.8549 0.8737; 0.3840 0.8565 0.6241; 0.3661 0.8636 0.3733; 0.3854 0.8553 0.1230; 0.4347 0.5897 0.8213; 0.3150 0.5923 0.5718; 0.4313 0.5929 0.3176; 0.3161 0.5867 0.0683; 0.3673 0.3554 0.8774; 0.3841 0.3555 0.6252; 0.3700 0.3523 0.3717; 0.3895 0.3507 0.1298; 0.4349 0.0893 0.8173; 0.3170 0.0892 0.5666; 0.4386 0.1024 0.3144; 0.3163 0.0862 0.0647; 0.1175 0.8938 0.8746; 0.1334 0.8935 0.6245; 0.1145 0.8959 0.3742; 0.1354 0.8903 0.1261; 0.1809 0.6570 0.8201; 0.0642 0.6620 0.5675; 0.1831 0.6608 0.3186; 0.0641 0.6594 0.0677; 0.1137 0.3911 0.8740; 0.1342 0.3951 0.6239; 0.1174 0.3942 0.3742; 0.1360 0.3949 0.1236; 0.1850 0.1609 0.8168; 0.0670 0.1607 0.5682; 0.1858 0.1601 0.3184; 0.0681 0.1587 0.0712"}}, "run_times": ["one phase's search with PET-MAD, and its r²SCAN+rVV10 relaxations in our DFT code, 3 runs (96 atoms): 178 to 463 s each on 4 vCPUs (AMD EPYC).", "one phase's search with PET-MAD, and its r²SCAN+rVV10 relaxations in our DFT code, 3 runs (96 atoms): 148 to 248 s each on 8 vCPUs (AMD EPYC).", "r²SCAN+rVV10 relaxations and responses to fields and strains, for 3 phases, in our DFT code (96 atoms): 1,931 s on 16 vCPUs (AMD EPYC).", "the phases relaxed again in r²SCAN, in our DFT code, with steps from PET-MAD (96 atoms): 155 s on 8 vCPUs (AMD EPYC).", "r²SCAN relaxations and responses to fields and strains, for 3 phases, in our DFT code (96 atoms): 914 s on 16 vCPUs (AMD EPYC).", "the phases relaxed again in PBEsol, in our DFT code, with steps from PET-MAD (96 atoms): 76 s on 8 vCPUs (AMD EPYC).", "PBEsol relaxations and responses to fields and strains, for 3 phases, in our DFT code (96 atoms): 811 s on 16 vCPUs (AMD EPYC).", "the phases relaxed again in LDA, in our DFT code, with steps from PET-MAD (96 atoms): 142 s on 8 vCPUs (Intel Xeon).", "LDA relaxations and responses to fields and strains, for 3 phases, in our DFT code (96 atoms): 665 s on 16 vCPUs (AMD EPYC).", "HSE06 relaxations and responses to fields and strains, for 3 phases, in our DFT code (96 atoms): 326 s on one H200."]}